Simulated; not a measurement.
{"formula": "AlP", "space_group": "F-43m", "property": "the elastic constants, and the bulk, shear and Young's moduli", "method": {"name": "small strains, starting from the crystal as relaxed in OFR2", "program": "VASP 6.6.1", "run_in": "OFR2", "as_run": ["VASP strained the relaxed crystal, in OFR2."], "in_general": "The cell is strained slightly along each independent direction, its atoms are relaxed, and the elastic constants are read from the stresses, in the ground state's own method and magnetic order. The moduli are Hill's means for a dense polycrystal at 0 K. They say how a perfect crystal gives at first, and nothing of when it yields or breaks. Our DFT code, VASP or ABINIT gives the forces and stresses, and our own scripts fit the constants to them. Outside our DFT code they also relax the atoms, and they correct VASP's stress for its cutoff."}, "notes": ["VASP strained the relaxed crystal, in OFR2."], "structure": {"cell": {"a": 5.468}, "sites": [["Al", "4a", 0, 0, 0], ["P", "4c", 0.25, 0.25, 0.25]], "relaxed_in": "OFR2", "starting_structure": "a measured one from the Crystallography Open Database"}, "values": {"bulk_modulus_in_GPa": 87, "shear_modulus_in_GPa": 49, "Young's_modulus_in_GPa": 123}, "notes_on_the_results": {"notes": ["Elastic constants in GPa (atoms relaxed under strains of about 1%): C₁₁ = 131, C₁₂ = 65.2, C₄₄ = 63.1.", "A polycrystal, by Hill's mean: bulk modulus 87.1 GPa, shear modulus 48.6 GPa, Young's modulus 123 GPa, Poisson's ratio 0.26."]}, "run_times": {"this_calculation": ["The learned potential PET-OMat, finite-difference Hessian to precondition DFT's relaxation, 2 runs (2 atoms): 8 s each on 4 vCPUs (AMD EPYC).", "VASP, OFR2 relaxation in a fixed cell for the elastic constants, 2 runs (2 atoms, 432 k-points, 2 steps): 65 to 73 s each on 4 vCPUs (AMD EPYC).", "Together these used 10 vCPU-minutes."]}}